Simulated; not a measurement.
{"formula": "Rb3CaF6", "space_group": "P-1", "property": "relaxed structure and formation energy", "method": {"name": "r²SCAN", "program": "dft", "known_error": "On oxides and halides in our tests, it missed measured formation enthalpies by 0.07 eV per atom and volumes by 1% on average. Its competing phases and elements may have used any of our builds. Put on one zero, their energies agreed within 0.13 meV per atom in nine of ten, but about one magnetic run in fifty ended in another state."}, "notes": ["The hull is built from a list of measured and predicted phases of these elements, in the same method. Most of those were relaxed by a learned potential and then loosely by DFT, which in a few left the potential's cell as it was.", "A label such as Rb1 counts that element's sites, in the structure's order.", "The formation energy is relative to bcc Rb, fcc Ca and F₂ molecules.", "Where the moments lie on non-metals, the gap in r²SCAN can be far narrower than a hybrid functional's.", "r²SCAN can choose the wrong magnetic order, or give one to a crystal that really has none."], "caution": "Some of these results are doubtful; see the notes after them.", "structure": {"cell": {"a": 5.605, "b": 6.646, "c": 6.813, "alpha": 95.77, "beta": 113.6, "gamma": 114.42}, "sites": [["Rb", "1a", 0, 0, 0], ["Rb", "2i", 0.4591, 0.1866, 0.7283], ["Ca", "1g", 0, 0.5, 0.5], ["F", "2i", 0.0595, 0.7848, 0.3389], ["F", "2i", 0.2285, 0.7715, 0.8261], ["F", "2i", 0.501, 0.6025, 0.6179]], "relaxed_in": "r²SCAN", "before_relaxation": {"source": "a calculated one from the Alexandria database", "space_group": "P-1", "cell": {"a": 5.84, "b": 6.759, "c": 6.89, "alpha": 94.79, "beta": 114.78, "gamma": 115.37}, "sites": [["Rb", "1a", 0, 0, 0], ["Rb", "2i", 0.4608, 0.1954, 0.7224], ["Ca", "1g", 0, 0.5, 0.5], ["F", "2i", 0.0581, 0.785, 0.3375], ["F", "2i", 0.2166, 0.771, 0.8285], ["F", "2i", 0.487, 0.6067, 0.6261]]}}, "values": {"formation_energy_eV_per_atom": -2.976, "energy_above_hull_meV_per_atom": 70, "cohesive_energy_eV_per_atom": 3.94, "band_gap_eV": 0.9, "gap_is_direct": false, "least_direct_gap_eV": 0.95, "density_g_per_cm3": 3.4, "volume_Å3_per_atom": 20.07, "magnetic_order": "ferromagnetic", "kind_of_order_is_decided_in_this_method": false, "net_moment_μB_per_formula_unit": 1.0, "dimensions_of_bonding": 3, "is_polar": false, "nearest_neighbours_Å": {"F–F": 1.99, "Ca–F": 2.2, "Rb–F": 2.74}, "neighbours": {"Rb1": "6 F (2 at 2.79, 2 at 2.82 and 2 at 2.87 Å) [RbF₆ octahedron, angles 72 to 108°; 2 more F at 3.54 Å]", "Rb2": "7 F at 2.74 to 2.90 Å", "Ca": "6 F (2 at 2.20, 2 at 2.26 and 2 at 2.34 Å) [CaF₆ octahedron, angles 79 to 101°]", "F1": "1 Ca at 2.26 Å and 4 Rb (1 at 2.82, 1 at 2.84 and 2 at 2.85 Å)", "F2": "1 Ca at 2.20 Å and 3 Rb (1 at 2.74, 1 at 2.79 and 1 at 2.80 Å)", "F3": "1 F at 1.99 Å, 1 Ca at 2.34 Å and 3 Rb (1 at 2.87, 1 at 2.88 and 1 at 2.90 Å)"}, "shortest_distances_of_other_pairs_Å": {"Rb–Rb": 3.64, "Rb–Ca": 3.89}, "lowest_mixture_of_other_formulas": [{"formula": "RbCaF3", "space_group": "Pm-3m", "share_of_atoms": 0.5, "formation_energy_eV_per_atom": -3.72, "structure_is_from": "the Materials Project"}, {"formula": "RbF2", "space_group": "I4/mmm", "share_of_atoms": 0.3, "formation_energy_eV_per_atom": -2.038, "structure_is_from": "Alexandria"}, {"formula": "RbF", "space_group": "Fm-3m", "share_of_atoms": 0.2, "formation_energy_eV_per_atom": -2.87, "structure_is_from": "the Materials Project"}], "energy_above_that_mixture_meV_per_atom": 70}, "notes_on_the_results": {"notes": ["DFT reaches this structure both by itself and after a learned potential has taken the relaxation's first steps. No distortion of lower symmetry was looked for, except any that an order of spins or orbitals brings, so the crystal may be unstable against one.", "The lowest orders that were compared lie within 1 meV per magnetic atom of each other, so in this method the crystal would order only below about 10 K, if at all, unless other pairs of spins couple more strongly.", "Another structure of this formula, one from Alexandria in space group R-3, lies 44 meV per atom above the crystal.", "The magnetic order is undecided, since the lowest states are too close to rank with confidence.", "The band gap is indirect, from the zone-boundary point k = (0, 0.5, −0.5) to the zone-boundary point k = (−0.5, 0.5, 0.5). Both edges of the gap belong to the minority spin. The least direct gap within one spin lies at a point near k = (0.48, −0.13, 0.15). Here k is in the reciprocal axes of the conventional cell."]}, "run_times": {"relaxation_and_ground_state": ["The learned potential PET-MAD, first guess at the structure, which DFT may not use (10 atoms): 12 s on 4 vCPUs (AMD EPYC).", "r²SCAN single point, 4 runs (10 atoms): from 9 s (72 k-points, light settings) to 31 s (48 k-points, spin-polarised) on 4 vCPUs (Intel Xeon), summing to 81 s.", "r²SCAN single point, 23 runs (spin-polarised): from 5 s (10 atoms, 80 k-points, light settings) to 30 s (20 atoms, 112 k-points) on 16 vCPUs, summing to 5.0 min.", "r²SCAN relaxation, 3 runs (10 atoms, spin-polarised): from 9 s (48 k-points, 5 steps) to 50 s (6×6×6 k-mesh, 11 steps) on 16 vCPUs (Intel Xeon), summing to 69 s.", "r²SCAN single point (10 atoms, 72 k-points, spin-polarised, light settings): 1.8 min on 4 vCPUs (Intel Xeon).", "r²SCAN single point with band energies, 2 runs (10 atoms, 224 k-points, spin-polarised): 32 s (bands at 83 k-points) and 36 s (bands at 358 k-points) on 16 vCPUs (Intel Xeon).", "Together these used 2.2 vCPU-hours."]}}